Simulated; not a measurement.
{"formula": "LaNi3Pd2", "space_group": "P6/mmm", "property": "relaxed structure and formation energy", "method": {"name": "r²SCAN", "program": "dft", "known_error": "On magnetic metals in our tests, it missed measured formation enthalpies by 0.08 eV per atom and volumes by 2% on average. Its competing phases and elements may have used any of our builds. Put on one zero, their energies agreed within 0.13 meV per atom in nine of ten, but about one magnetic run in fifty ended in another state."}, "notes": ["A learned potential took the relaxation's first steps, and DFT finished it. No distortion of lower symmetry was looked for, except any that an order of spins or orbitals brings, so the crystal may be unstable against one.", "The hull is built from a list of measured and predicted phases of these elements, in the same method. Most of those were relaxed by a learned potential and then loosely by DFT, which in a few left the potential's cell as it was.", "In our tests the cohesive energies of 22 transition metals missed by 0.4 eV per atom on average, and a compound carries its elements' errors in proportion.", "The states at the Fermi level are averaged over about 0.1 eV.", "The formation energy is relative to double hcp La, ferromagnetic fcc Ni and fcc Pd (ferromagnetic in r²SCAN, unlike the real metal; the moments lower that metal by about 10 meV per Pd atom).", "Our list of phases has no other structure of this formula, so none was compared.", "r²SCAN can give a metal moments that are too large, or that the real one lacks, and can choose the wrong order."], "structure": {"cell": {"a": 5.121, "c": 4.218}, "sites": [["La", "1a", 0, 0, 0], ["Ni", "3g", 0.5, 0, 0.5], ["Pd", "2c", "1/3", "2/3", 0]], "relaxed_in": "r²SCAN", "before_relaxation": {"source": "a calculated one from the Open Quantum Materials Database", "space_group": "P6/mmm", "cell": {"a": 5.148, "c": 4.209}, "sites": [["La", "1a", 0, 0, 0], ["Ni", "3g", 0.5, 0, 0.5], ["Pd", "2c", "1/3", "2/3", 0]]}}, "values": {"formation_energy_eV_per_atom": -0.356, "energy_above_hull_meV_per_atom": 87, "cohesive_energy_eV_per_atom": 4.7, "band_gap_eV": 0.0, "states_at_fermi_level_per_eV_per_atom": 0.71, "unenhanced_sommerfeld_coefficient_mJ_per_K2_per_mol_of_atoms": 1.68, "density_g_per_cm3": 9.15, "volume_Å3_per_atom": 15.96, "magnetic_order": "ferromagnetic", "kind_of_order_is_decided_in_this_method": true, "net_moment_μB_per_formula_unit": 1.67, "dimensions_of_bonding": 3, "is_polar": false, "nearest_neighbours_Å": {"Ni–Ni": 2.56, "Ni–Pd": 2.58, "La–Pd": 2.96}, "neighbours": {"La": "6 Pd at 2.96 Å and 12 Ni at 3.32 Å", "Ni": "4 Ni at 2.56 Å, 4 Pd at 2.58 Å and 4 La at 3.32 Å [icosahedron]", "Pd": "6 Ni at 2.58 Å, 3 La at 2.96 Å and 3 Pd at 2.96 Å"}, "lowest_mixture_of_other_formulas": [{"formula": "LaPd3", "space_group": "Pm-3m", "share_of_atoms": 0.444, "formation_energy_eV_per_atom": -0.82, "structure_is_from": "the Materials Project"}, {"formula": "LaNi5", "space_group": "P6/mmm", "share_of_atoms": 0.333, "formation_energy_eV_per_atom": -0.235, "structure_is_from": "the Materials Project"}, {"formula": "Ni", "share_of_atoms": 0.222}], "energy_above_that_mixture_meV_per_atom": 87}, "run_times": {"relaxation_and_ground_state": ["The learned potential PET-OMat, first guess at the structure, which DFT may not use (6 atoms): 10 s on 4 vCPUs (AMD EPYC).", "r²SCAN single point, 10 runs: from 6 s (6 atoms, 441 k-points, light settings) to 82 s (12 atoms, 216 k-points, spin-polarised, light settings) on 4 vCPUs, summing to 3.3 min.", "r²SCAN single point, 2 runs (12 atoms, spin-polarised): 17 s (245 k-points, light settings) and 23 s (600 k-points) on 16 vCPUs (AMD EPYC).", "r²SCAN relaxation, 2 runs (spin-polarised): 8 s (6 atoms, 576 k-points, 4 steps) and 18 s (12 atoms, 320 k-points, 5 steps) on 16 vCPUs (AMD EPYC).", "r²SCAN single point, 2 runs (12 atoms, 240 k-points, spin-polarised, light settings): 44 s to 3.2 min each on 16 vCPUs (AMD EPYC).", "r²SCAN single point (12 atoms, 216 k-points, spin-polarised, light settings): 2.2 min on 4 vCPUs (AMD EPYC).", "r²SCAN single point with band energies (6 atoms, 1,200 k-points, bands at 209 k-points, spin-polarised): 12 s on 16 vCPUs (AMD EPYC).", "Together these used 1.8 vCPU-hours."]}}